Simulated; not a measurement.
{"formula": "Lu5Ir2", "space_group": "C2/c", "property": "relaxed structure and formation energy", "method": {"name": "r²SCAN", "program": "dft", "known_error": "On alloys and other crystals with few anions or none in our tests, it missed measured formation enthalpies by 0.05 eV per atom and volumes by 1.5% on average. Its competing phases and elements may have used any of our builds. Put on one zero, their energies agreed within 0.13 meV per atom in nine of ten, but about one magnetic run in fifty ended in another state."}, "notes": ["A learned potential took the relaxation's first steps, and DFT finished it. No distortion of lower symmetry was looked for, except any that an order of spins or orbitals brings, so the crystal may be unstable against one.", "The values with spin–orbit coupling rest on a further run, with no atom moved. All the others leave it out.", "The hull is built from a list of measured and predicted phases of these elements, in the same method. Most of those were relaxed by a learned potential and then loosely by DFT, which in a few left the potential's cell as it was.", "In our tests the cohesive energies of 22 transition metals missed by 0.4 eV per atom on average, and a compound carries its elements' errors in proportion.", "The states at the Fermi level are averaged over about 0.1 eV.", "A label such as Lu1 counts that element's sites, in the structure's order.", "The formation energy is relative to hcp Lu (ferromagnetic in r²SCAN, unlike the real metal; the moments lower that metal by about 25 meV per Lu atom) and fcc Ir.", "Our list of phases has no other structure of this formula, so none was compared."], "values": {"formation_energy_eV_per_atom": -0.752, "energy_above_hull_meV_per_atom": 0, "cohesive_energy_eV_per_atom": 5.88, "band_gap_eV": 0.0, "states_at_fermi_level_per_eV_per_atom": 0.74, "unenhanced_sommerfeld_coefficient_mJ_per_K2_per_mol_of_atoms": 1.75, "density_g_per_cm3": 12.38, "volume_Å3_per_atom": 24.14, "magnetic_order": "none", "formation_energy_with_spin_orbit_eV_per_atom": -0.749, "band_gap_with_spin_orbit_eV": 0.0, "states_at_fermi_level_with_spin_orbit_per_eV_per_atom": 0.69, "dimensions_of_bonding": 3, "is_polar": false, "nearest_neighbours_Å": {"Lu–Ir": 2.7}, "neighbours": {"Lu1": "4 Ir (2 at 2.80 and 2 at 2.87 Å) and 6 Lu (2 at 3.32, 2 at 3.33 and 2 at 3.45 Å)", "Lu2": "3 Ir (1 at 2.70, 1 at 2.78 and 1 at 3.19 Å, the nearest two 133° apart) and 7 Lu at 3.33 to 3.56 Å", "Lu3": "3 Ir (1 at 2.79, 1 at 2.91 and 1 at 2.94 Å) and 9 Lu at 3.32 to 3.63 Å", "Ir": "8 Lu at 2.70 to 3.19 Å"}, "lowest_mixture_of_other_formulas": [{"formula": "Lu3Ir", "space_group": "Pnma", "share_of_atoms": 0.714, "formation_energy_eV_per_atom": -0.663, "structure_is_from": "the Materials Project"}, {"formula": "Lu5Ir3", "space_group": "P4/ncc", "share_of_atoms": 0.286, "formation_energy_eV_per_atom": -0.928, "structure_is_by_analogy": true}], "energy_above_that_mixture_meV_per_atom": -13}, "measured": ["Measured at an unlisted temperature: a = 15.062 Å, b = 6.279 Å, c = 7.073 Å and β = 96.94° (Journal of the Less-Common Metals 72, 11, 1980; COD 1522406). The relaxed volume is 1.8% larger. In the measured cell, the relaxed fractional coordinates put every atom within 0.03 Å of its measured place.", "Measured: volume 23.72 Å³/atom (diffraction)."], "structure": {"cell": {"a": 15.126, "b": 6.372, "c": 7.064, "beta": 97.03}, "sites": [["Lu", "4e", 0, 0.0706, 0.25], ["Lu", "8f", 0.0908, 0.3773, 0.9201], ["Lu", "8f", 0.2212, 0.0646, 0.3186], ["Ir", "8f", 0.1087, 0.2195, 0.5715]], "relaxed_in": "r²SCAN", "before_relaxation": {"source": "a measured one from the Crystallography Open Database", "space_group": "C2/c", "cell": {"a": 15.062, "b": 6.279, "c": 7.073, "beta": 96.94}, "sites": [["Lu", "4e", 0, 0.075, 0.25], ["Lu", "8f", 0.0906, 0.378, 0.921], ["Lu", "8f", 0.2225, 0.067, 0.318], ["Ir", "8f", 0.1092, 0.219, 0.572]]}}, "notes_on_the_results": {"notes": ["The relaxed crystal is itself among the listed phases, one from the Materials Project, and the Materials Project or the COD lists a sample in its space group.", "No lower state came from starting with parallel or opposed spins."]}, "run_times": {"relaxation_and_ground_state": ["r²SCAN single point, 2 runs (14 atoms): 34 s (100 k-points, light settings) and 52 s (36 k-points, spin-polarised) on 4 vCPUs (AMD EPYC).", "r²SCAN single point, 10 runs (14 atoms): from 14 s to 50 s (both of those: 100 k-points, spin-polarised, light settings) on 16 vCPUs (AMD EPYC), summing to 4.2 min.", "r²SCAN relaxation (14 atoms, 120 k-points, 6 steps): 28 s on 16 vCPUs (AMD EPYC).", "r²SCAN single point with band energies (14 atoms, 144 k-points, bands at 219 k-points): 37 s on 16 vCPUs (AMD EPYC).", "r²SCAN single point with density of states (14 atoms, 75 k-points, 600-point k-mesh for the density of states): 26 s on 16 vCPUs (AMD EPYC).", "r²SCAN+SOC single point with density of states (14 atoms, 75 k-points, 600-point k-mesh for the density of states): 1.9 min on 16 vCPUs (AMD EPYC).", "Together these used 2.1 vCPU-hours."]}}